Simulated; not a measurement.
{"material": "amorphous Ba₅₀Hf₂₇Ta₂₃ oxide", "nominal_atomic_percent": {"Ba": 19.12, "Hf": 10.33, "O": 61.76, "Ta": 8.8}, "how_its_cells_were_made": "The learned potential PET-MAD-S 1.6 cooled 6 melts of about 99 atoms (starting temperature 4500 K) at 99 K/ps, with its pressure corrected to DFT's, to 45% of their starting temperature, and then to 300 K in a few ps. VASP, in r²SCAN+rVV10 without spin, then relaxed each glass's atoms and volume at 0 K. Springs kept the hot anions from pairing. So fast a quench leaves more disorder than a real glass has, and the composition may really crystallise or unmix.", "cell": "Number 3 of 6. One cell's values scatter about the glass's.", "atoms_in_the_cell": {"Ba": 19, "Hf": 10, "O": 59, "Ta": 8}, "structure": {"method": "A learned potential's quench, last relaxed in r²SCAN+rVV10 by our DFT code.", "cubic_cell_side_angstrom": 11.899, "positions_angstrom": {"Ba": [[1.26, 9.15, 4.26], [10.42, 11.82, 3.99], [8.83, 1.76, 6.5], [4.18, 9.87, 7.02], [10.14, 6.04, 10.5], [10.48, 5.03, 6.78], [6.48, 4.45, 9.97], [8.35, 1.11, 0.86], [2.04, 4.07, 8.78], [7.87, 8.04, 0.73], [9.61, 10.35, 10.08], [1.52, 8.24, 9.32], [3.1, 9.46, 0.56], [4.36, 1.9, 0.44], [1.03, 3.45, 3.91], [3.98, 6.22, 3.23], [4.26, 2.2, 6.65], [0.56, 0.77, 0.72], [8.35, 6.92, 4.21]], "Hf": [[10.66, 8.72, 7.06], [6.94, 4.42, 6.65], [1.78, 6.24, 5.97], [7.59, 7.54, 7.75], [6.26, 2.32, 3.55], [4.5, 6.35, 6.91], [2.56, 0.39, 9.46], [6.48, 0.92, 9.06], [1.03, 0.04, 6.68], [11.58, 6.62, 2.54]], "O": [[1.96, 1.52, 7.7], [6.01, 11.86, 7.01], [0.98, 4.53, 6.43], [10.56, 7.38, 0.77], [8.51, 11.17, 5.56], [1.14, 6.35, 4.01], [8.8, 9.41, 7.86], [11.58, 10.38, 6.2], [6.76, 1.65, 10.83], [5.36, 3.96, 2.86], [6.65, 9.05, 6.57], [10.25, 1.04, 10.7], [7.86, 3.57, 2.31], [1.03, 1.7, 10.12], [8.07, 5.53, 8.13], [2.7, 11.29, 5.63], [2.67, 3.86, 11.39], [5.1, 4.59, 7.7], [3.87, 9.27, 9.74], [1.01, 0.88, 4.74], [0.9, 5.94, 10.51], [7.93, 5.43, 0.17], [9.3, 7.36, 6.48], [10.23, 5.16, 3.2], [10.61, 8.15, 3.38], [5.41, 4.35, 0.27], [10.53, 2.32, 2.34], [3.03, 10.73, 2.89], [6.46, 6.35, 6.13], [2.28, 1.58, 2.46], [10.64, 2.89, 5.0], [3.53, 5.13, 5.51], [11.15, 0.83, 7.76], [0.32, 7.54, 6.57], [8.26, 0.08, 8.4], [7.58, 7.97, 9.83], [0.77, 5.02, 1.55], [11.88, 10.67, 2.34], [3.17, 6.65, 0.57], [4.43, 1.3, 4.21], [5.49, 7.52, 8.43], [4.39, 1.09, 9.16], [10.91, 8.32, 8.94], [10.85, 3.6, 9.08], [6.34, 10.56, 9.4], [2.7, 11.82, 11.36], [6.98, 2.66, 8.1], [8.31, 1.79, 3.96], [2.71, 6.39, 7.89], [6.3, 2.95, 5.5], [0.15, 9.84, 11.5], [6.46, 6.53, 2.33], [6.19, 1.12, 2.0], [5.65, 8.87, 11.79], [0.95, 8.14, 1.81], [9.51, 10.07, 0.88], [1.83, 10.84, 8.3], [8.47, 4.44, 5.27], [3.43, 7.72, 5.64]], "Ta": [[1.91, 5.41, 0.1], [5.7, 8.91, 9.96], [6.66, 4.85, 1.49], [2.82, 0.39, 3.83], [7.54, 10.7, 7.02], [9.52, 3.34, 3.55], [11.27, 9.28, 1.17], [11.23, 1.81, 9.35]]}}, "density": {"method": "The volume that VASP's r²SCAN+rVV10 gave after the learned potential's quench.", "known_error": "It was 4% from the measured density (root mean square) in 45 oxide glasses and dense films.", "g_per_cm3": 6.69}, "thermal_conductivity": {"method": "Calculated by the harmonic theory of Allen and Feldman, in r²SCAN+rVV10 without spin, by our plane-wave PAW DFT code. That relaxed the cell's atoms again at its volume, to 0.003 eV/Å, and found its force constants by perturbation theory, at 500 eV and Γ. They were interpolated to 4×4×4 wavevectors, with the long-ranged forces of the Born charges. A mode's diffusivity sums its couplings to the others by the heat flux, and we gave that sum's delta function a Gaussian's standard deviation of 0.87 meV, which is four spacings of the lower half of the modes. The modes have Bose–Einstein statistics, and the structure is frozen at every temperature. Anharmonicity, the long free paths of sound waves, any electrons' heat and a film's interfaces are left out.", "known_error": "It usually reads low, and it failed its check on films. For about 55 bulk oxide glasses at room temperature, it gave a median 0.8 of the measured value, and 0.65 to 1.1 for eight in ten. About a quarter of those were measured as diffusivities, which we multiplied by our own heat capacities. For 19 oxide and nitride films the median was 0.8 too, but that range was 0.5 to 1.6, and it predicted the changes between one laboratory's films no better than assuming none. In–Zn and In–Ga–Zn oxides read 0.45 to 0.75, and no oxide of Hf or Zr could be checked. Other temperatures are nearly unchecked, and the cold values can be much lower still, as Si₃N₄'s was at 100 K.", "at_300_k_w_per_m_k": 0.495, "along_x_y_and_z_at_300_k_w_per_m_k": [0.536, 0.475, 0.474], "by_temperature_w_per_m_k": {"100 K": 0.302, "150 K": 0.377, "200 K": 0.43, "250 K": 0.468, "300 K": 0.495, "400 K": 0.528, "500 K": 0.546, "600 K": 0.557}}, "dielectric_response": {"method": "Perturbation theory in r²SCAN+rVV10 by our DFT code, on a shifted 2×2×2 mesh, with the ions' part from the harmonic modes at Γ. One soft mode can dominate that part in a cell.", "known_error": "These weren't themselves checked against measurements. In 356 oxide cells both constants were a median 2% above those of a method in VASP, whose static constant erred by about 25% against measured oxides. That one was 1.6 to 1.8 times too high for five of nine films with much La or Zr, and only 0.4 to 0.6 of the four highest measured constants, those of Nb₂O₅, SrTa₂O₆, LaLuO₃ and a bismuth borate.", "electronic_dielectric_constant": 3.54, "static_dielectric_constant": 15.1, "mean_born_charges_e": {"Ba": 2.74, "Hf": 4.62, "O": -2.28, "Ta": 4.53}}, "run_times": ["r²SCAN+rVV10 relaxation, perturbation theory with a field and Allen–Feldman sums in our DFT code (96 atoms): 1,087 s on 16 vCPUs (AMD EPYC)."]}